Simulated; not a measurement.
{"formula": "Pd6AgZn", "space_group": "C2/m", "property": "electric field gradients and quadrupole couplings", "method": {"name": "r²SCAN", "program": "our DFT code", "known_error": "In our tests on 74 crystals, 83 quadrupole couplings of various elements lay typically 10% from the measured ones, and within 25% four times in five, though small ones can be far off."}, "notes": ["The gradients are for atoms at rest. Vzz is the tensor's principal value of largest size. A coupling is the size of eQVzz/h, for the isotope's tabulated quadrupole moment Q (Stone, IAEA, INDC(NDS)-0833, 2021). A site's number counts its element's sites in the structure's order."], "caution": "Some of these results are doubtful; see the notes after them.", "structure": {"cell": {"a": 8.88, "b": 3.882, "c": 7.727, "beta": 115.77}, "sites": [["Pd", "4i", 0.248, 0, 0.8694], ["Pd", "4i", 0.249, 0, 0.3782], ["Pd", "4i", 0.4985, 0, 0.2596], ["Ag", "2a", 0, 0, 0], ["Zn", "2c", 0, 0, 0.5]], "relaxed_in": "r²SCAN", "starting_structure": "a calculated one from the Alexandria database"}, "values": {"sites": {"Pd1": {"Vzz_1e21_V_per_m2": -3.27, "asymmetry": 0.36, "isotope": "105Pd", "quadrupole_coupling_size_MHz": 52.1, "highest_NQR_line_MHz": 15.3}, "Pd2": {"Vzz_1e21_V_per_m2": -2.68, "asymmetry": 0.38, "isotope": "105Pd", "quadrupole_coupling_size_MHz": 42.8, "highest_NQR_line_MHz": 12.5}, "Pd3": {"Vzz_1e21_V_per_m2": -2.23, "asymmetry": 0.01, "isotope": "105Pd", "quadrupole_coupling_size_MHz": 35.6, "highest_NQR_line_MHz": 10.7}, "Ag": {"Vzz_1e21_V_per_m2": -0.48, "asymmetry": 0.52}, "Zn": {"Vzz_1e21_V_per_m2": 0.82, "asymmetry": 0.23, "Vzz_axis": "at 88° to its shortest bond (to Pd)", "isotope": "67Zn", "quadrupole_coupling_size_MHz": 2.41, "highest_NQR_line_MHz": 0.716}}}, "ground_state": {"method": "r²SCAN", "program": "our DFT code", "energy_above_hull_meV_per_atom": 13, "magnetic_order": "none"}, "notes_on_the_results": {"notes": ["The gradient at Pd1, Pd2 and Pd3 is what is left of large parts that cancel. In our repeats of gradients over 0.3 × 10²¹ V/m² that passed our other checks, our DFT code's and VASP's sizes differed by over a quarter at 3 of 36 sites of Pd and 12 of 55 of Pt.", "At Pd1, Pd2, Pd3 and Ag, a coarser mesh of k-points may change the gradient by up to a quarter, or by 0.04 × 10²¹ V/m² where it is small."]}, "run_times": {"this_property": ["Our DFT code, r²SCAN single point with electric field gradients, 2 runs (8 atoms): 26 s (1,701 k-points) and 44 s (3,630 k-points) on 16 vCPUs (AMD EPYC)."]}}